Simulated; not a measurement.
{"formula": "BaEuH2Br2", "space_group": "P4mm", "property": "Mössbauer parameters", "of": {"nucleus": "151Eu"}, "method": {"name": "r²SCAN", "program": "dft", "known_error": "In our tests its isomer shifts missed 26 measured ones by 1.3 mm/s on average, of a range of 14."}, "notes": ["The parameters are for atoms at rest. Velocities are for the γ ray of 21.54 keV. The coupling is eQVzz, for the ground level's tabulated quadrupole moment Q of +903 mb (Stone, IAEA, INDC(NDS)-0833, 2021).", "The isomer shift is against EuF₃, from the density at the nucleus by a straight line that is fitted to the measured shifts of 26 sites. It spreads the shifts of Eu(II) about half as widely again as they are measured. For Eu(III) it has held only in oxides and a fluoride. Beside Cl and Br, r²SCAN left that ion partly divalent, and its shift 4 mm/s too low. We haven't compared this nucleus's calculated couplings with measured ones.", "Spin–orbit coupling is left out, which can move the gradients at and beside Eu. In our tests it moved some heavy elements' by next to nothing, and Bi's in Bi₂Se₃ by over half.", "The gradients are those of the magnetic state, whose order, uneven filling of the orbitals or slight distortion can give a site a gradient or an asymmetry that the structure's symmetry forbids.", "The line was fitted to shifts from −13.6 to +0.8 mm/s, so one outside that range may be further off.", "The remaining notes are on the crystal's structure and ground state.", "r²SCAN can make the volume of a compound of divalent Eu 5% too small.", "r²SCAN puts europium's filled 4f states too high, so the real gap may be much wider than r²SCAN's.", "r²SCAN can choose the wrong magnetic order, or give one to a crystal that really has none."], "caution": "The crystal's structure or ground state is in some doubt; see the notes after the results.", "structure": {"cell": {"a": 4.352, "c": 7.342}, "sites": [["Ba", "1a", 0, 0, 0], ["Eu", "1b", 0.5, 0.5, 0.3827], ["H", "2c", 0.5, 0, 0.2039], ["Br", "1a", 0, 0, 0.5275], ["Br", "1b", 0.5, 0.5, 0.8314]], "relaxed_in": "r²SCAN", "starting_structure": "a calculated one from the Open Quantum Materials Database"}, "values": {"sites": {"Eu": {"isomer_shift_mm_per_s": -13.9, "quadrupole_coupling_mm_per_s": 5.85, "Vzz_1e21_V_per_m2": 4.65, "asymmetry": 0, "Vzz_axis": "along c (towards a neighbouring Br)"}}}, "ground_state": {"method": "r²SCAN", "program": "dft", "energy_above_hull_meV_per_atom": 23, "magnetic_order": "antiferromagnetic", "kind_of_order_is_decided_in_this_method": false}, "notes_on_the_results": {"notes": ["No hyperfine field is given, since in our tests at Eu and Gd its contact part was 3 to 8 times the whole measured field.", "The remaining notes are on the crystal's structure and ground state.", "The magnetic order is undecided, since the lowest states are too close to rank with confidence.", "The gap depends on the order: in r²SCAN and on the same k-points, another state, with a net moment of 7.0 μB per formula unit, has a gap that is 0.08 eV narrower."]}, "run_times": {"this_property": ["r²SCAN single point with electric field gradients (12 atoms, 144 k-points, spin-polarised): 78 s on 4 vCPUs (Intel Xeon)."]}}